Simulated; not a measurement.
{"material": "amorphous Hf₈₅Y₁₅ oxide", "family": "amorphous high-κ oxides", "design": {"base": "Hf", "second": "Y", "second_percent": 15, "third": null, "third_percent": 0, "fourth": null, "fourth_percent": 0, "nitrogen": 0}, "nominal_atomic_percent": {"Hf": 29.06, "O": 65.81, "Y": 5.13}, "method": "One cell of this glass, which learned potentials quenched from the melt and DFT then relaxed. One cell's values scatter about the glass's. Springs kept the hot anions from pairing. So fast a quench leaves more disorder than a real glass has, and the composition may really crystallise or unmix. VASP then calculated the cells in r²SCAN+rVV10 at one k-point, without spin. A cell counts as relaxed if no force is over 0.15 eV/Å. A learned potential proposes how the ions follow a strain or a field, and directions in which it slides are pinned. That can leave one cell's modulus a fifth too high. The moduli are Voigt's averages, an upper bound. Neighbours are counted within 1.32 times the cation's usual distance to its three nearest anions, and their means are over the cations. The mean bond length averages each kind of bond's median. The formation energy is from the elements' crystals and molecules, whose runs had their own cutoff and k-meshes, with no correction. The electrons' responses are plain r²SCAN's. The spectrum is of independent electrons on a finer mesh, with the empty bands raised by HSE06's shift. Tauc's line is fitted where α is 30,000 to 200,000 per cm, and no gap is given where it ends well below the cells' lowest transitions. The index is at 633 nm, from ε∞ in a finite field, with that spectrum's dispersion.", "check_against_measurements": {"summary": "Against measurements on dense films and bulk glasses of oxides and oxynitrides, this method's mean error, and its root-mean-square error in a change, were: density 1% low and 5% (45 cases); Young's modulus 18% low and 21% (29 cases); index 1% high and 3% (34 cases); dielectric constant κ 3% low and 37% (76 cases); Tauc gap 13% low and 23% (31 cases, and 1 with no value). Over amorphous materials of all sorts, they were 1% high and 2% for 50 bond lengths, and 1% high and 13% for 53 coordination numbers. No formation energy or thermal conductivity was compared.", "properties": {"density": {"bar": "met", "least_change_taken_as_resolved": "12%"}, "Young's modulus": {"bar": "missed, with an error in a change of 21% (23% among films), against a bar of 11% and 64% for predicting no change", "least_change_taken_as_resolved": "26%"}, "refractive index": {"bar": "missed, with an error in a change of 4.1% among films, against a bar of 3.5% and 19% for predicting no change", "least_change_taken_as_resolved": "7%"}, "dielectric constant κ": {"bar": "missed, with an error in a change of 37% (45% among films), against a bar of 15% and 90% for predicting no change", "least_change_taken_as_resolved": "57%"}, "Tauc gap": {"bar": "missed, with an error in a change of 23%, against a bar of 9% and 39% for predicting no change", "least_change_taken_as_resolved": "26%"}, "mean bond length": {"bar": "missed, with an error in a change of 2.7% among films, against a bar of 2% and 22% for predicting no change", "least_change_taken_as_resolved": "4%"}, "mean coordination number": {"bar": "missed, with an error in a change of 13% (15% among films), against a bar of 10% and 69% for predicting no change", "least_change_taken_as_resolved": "17%"}}}, "atoms_in_the_cell": {"Hf": 29, "O": 64, "Y": 4}, "density_g_per_cm3": 8.998, "mean_coordination": 6.333, "mean_bond_length_angstrom": 2.129, "formation_energy_ev_per_atom": -3.765, "failures": ["It gave no elastic constants. They came out unstable, which this method's noise can cause."], "structure_from_the_learned_potential": {"cubic_cell_side_angstrom": 10.687, "positions_angstrom": {"Hf": [[5.82, 5.346, 7.151], [1.687, 10.632, 2.197], [5.85, 7.123, 9.954], [0.918, 4.516, 6.508], [2.849, 7.984, 0.55], [4.548, 7.381, 3.841], [4.184, 4.457, 4.511], [0.16, 2.55, 9.763], [5.306, 10.188, 0.168], [7.931, 1.533, 8.986], [10.048, 1.064, 6.844], [2.425, 0.227, 9.463], [10.59, 5.346, 0.906], [10.351, 8.552, 10.503], [1.053, 7.855, 7.587], [1.317, 6.944, 3.663], [6.826, 9.615, 4.879], [8.606, 4.664, 8.364], [5.248, 2.925, 10.155], [10.458, 3.3, 3.693], [3.537, 2.745, 7.26], [10.2, 9.513, 4.438], [2.59, 5.159, 9.495], [2.627, 2.914, 1.375], [2.713, 10.365, 5.208], [5.243, 1.729, 2.77], [6.654, 4.84, 2.24], [4.602, 9.035, 7.305], [7.178, 2.622, 5.318]], "O": [[2.651, 3.741, 5.691], [0.885, 1.071, 8.419], [6.643, 8.92, 9.633], [9.207, 1.753, 10.638], [7.598, 4.537, 6.358], [3.325, 0.468, 3.371], [9.95, 7.968, 8.584], [6.203, 1.06, 9.815], [5.152, 7.229, 7.815], [5.293, 6.033, 5.385], [4.189, 1.639, 0.935], [2.571, 9.003, 6.839], [6.978, 3.455, 9.051], [4.429, 4.414, 8.429], [6.32, 3.021, 1.28], [9.584, 4.091, 2.084], [7.875, 5.873, 3.357], [0.196, 7.857, 5.784], [3.177, 10.043, 0.636], [4.932, 5.632, 2.853], [9.57, 2.738, 8.183], [1.935, 6.087, 7.661], [8.326, 9.747, 3.474], [4.991, 8.288, 0.769], [4.505, 9.083, 5.152], [1.046, 8.897, 1.269], [9.102, 0.004, 8.467], [9.504, 6.981, 0.676], [8.678, 2.342, 3.979], [0.231, 5.15, 4.618], [1.338, 3.917, 0.114], [9.956, 5.503, 7.147], [1.208, 2.355, 2.732], [6.312, 9.912, 6.886], [7.82, 1.678, 6.902], [6.05, 3.478, 3.788], [10.662, 2.818, 5.806], [6.231, 8.302, 3.404], [2.896, 6.214, 4.668], [6.305, 0.236, 1.785], [8.97, 10.248, 5.891], [1.74, 3.6, 8.217], [4.168, 9.928, 9.03], [7.73, 7.946, 5.789], [1.501, 9.072, 9.361], [3.689, 1.916, 9.114], [1.487, 1.274, 0.353], [6.809, 6.161, 0.737], [10.519, 0.181, 2.88], [6.224, 0.945, 4.465], [3.826, 4.191, 0.255], [3.04, 7.618, 2.498], [1.582, 9.172, 3.85], [9.973, 7.639, 3.47], [8.931, 9.568, 0.72], [3.836, 6.703, 9.946], [1.318, 5.557, 2.289], [9.813, 4.483, 9.908], [5.185, 3.436, 6.181], [7.24, 6.152, 8.554], [3.559, 0.923, 6.505], [1.355, 6.591, 10.419], [0.771, 0.154, 5.651], [3.708, 3.162, 3.039]], "Y": [[8.085, 7.875, 2.174], [8.581, 0.699, 1.906], [8.973, 6.313, 5.201], [8.076, 8.869, 7.777]]}}, "structure_relaxed_by_dft": {"cubic_cell_side_angstrom": 10.655, "positions_angstrom": {"Hf": [[5.807, 5.338, 7.13], [1.685, 10.6, 2.182], [5.83, 7.1, 9.927], [0.925, 4.508, 6.481], [2.83, 7.963, 0.522], [4.534, 7.351, 3.802], [4.179, 4.449, 4.497], [0.175, 2.543, 9.726], [5.288, 10.158, 0.189], [7.916, 1.516, 8.969], [10.019, 1.057, 6.821], [2.422, 0.223, 9.425], [10.545, 5.327, 0.899], [10.303, 8.548, 10.467], [1.046, 7.823, 7.565], [1.307, 6.931, 3.643], [6.791, 9.591, 4.863], [8.588, 4.639, 8.328], [5.24, 2.912, 10.127], [10.418, 3.296, 3.682], [3.529, 2.732, 7.24], [10.166, 9.497, 4.415], [2.582, 5.141, 9.462], [2.623, 2.918, 1.371], [2.709, 10.331, 5.19], [5.22, 1.723, 2.774], [6.678, 4.81, 2.234], [4.586, 9.022, 7.282], [7.145, 2.613, 5.318]], "O": [[2.647, 3.717, 5.672], [0.888, 1.057, 8.373], [6.639, 8.895, 9.635], [9.184, 1.758, 10.606], [7.585, 4.516, 6.332], [3.33, 0.478, 3.361], [9.916, 7.942, 8.551], [6.189, 1.047, 9.804], [5.156, 7.221, 7.793], [5.276, 6.024, 5.365], [4.178, 1.631, 0.936], [2.551, 8.983, 6.83], [6.951, 3.439, 9.01], [4.41, 4.399, 8.397], [6.316, 2.993, 1.278], [9.502, 4.076, 2.075], [7.857, 5.881, 3.358], [0.211, 7.827, 5.749], [3.164, 10.021, 0.637], [4.939, 5.612, 2.835], [9.541, 2.723, 8.156], [1.942, 6.061, 7.63], [8.296, 9.739, 3.472], [4.963, 8.249, 0.779], [4.486, 9.047, 5.139], [1.03, 8.87, 1.262], [9.091, 10.64, 8.462], [9.47, 6.971, 0.673], [8.645, 2.324, 3.973], [0.23, 5.137, 4.602], [1.334, 3.912, 0.111], [9.94, 5.5, 7.133], [1.197, 2.356, 2.722], [6.293, 9.906, 6.872], [7.817, 1.66, 6.884], [6.038, 3.475, 3.78], [10.622, 2.817, 5.784], [6.208, 8.293, 3.379], [2.885, 6.191, 4.648], [6.281, 0.224, 1.806], [8.948, 10.196, 5.892], [1.721, 3.573, 8.193], [4.163, 9.888, 9.018], [7.683, 7.921, 5.767], [1.509, 9.022, 9.345], [3.678, 1.906, 9.097], [1.483, 1.275, 0.34], [6.792, 6.126, 0.732], [10.484, 0.193, 2.857], [6.186, 0.948, 4.473], [3.825, 4.184, 0.254], [3.008, 7.589, 2.475], [1.585, 9.156, 3.832], [9.948, 7.631, 3.444], [8.895, 9.566, 0.724], [3.821, 6.686, 9.897], [1.306, 5.501, 2.289], [9.79, 4.465, 9.874], [5.176, 3.421, 6.163], [7.224, 6.131, 8.534], [3.562, 0.892, 6.52], [1.346, 6.558, 10.393], [0.774, 0.17, 5.615], [3.698, 3.163, 3.031]], "Y": [[8.05, 7.871, 2.162], [8.542, 0.739, 1.91], [8.946, 6.302, 5.192], [8.037, 8.835, 7.761]]}}, "run_times": ["melt and quench on the learned potential PET-MAD-S 1.6, 6 runs (97 to 102 atoms): 3,943 to 8,044 s each on 4 vCPUs (AMD EPYC, Intel Xeon).", "r²SCAN+rVV10 relaxation in VASP, 6 runs (97 to 102 atoms): 313 to 1,381 s each on 16 vCPUs (AMD EPYC, Intel Xeon).", "r²SCAN response to a field in VASP, 4 runs (97 to 102 atoms): 911 to 1,668 s each on 16 vCPUs (AMD EPYC).", "r²SCAN+rVV10 force constants in VASP, 4 runs (97 to 102 atoms): 541 to 764 s each on 16 vCPUs (AMD EPYC, Intel Xeon).", "r²SCAN+rVV10 elastic constants in VASP, 5 runs (97 to 102 atoms): 650 to 1,457 s each on 16 vCPUs (AMD EPYC, Intel Xeon).", "HSE06 levels in VASP, 4 runs (97 to 102 atoms): 176 to 384 s each on 16 vCPUs (AMD EPYC, Intel Xeon).", "r²SCAN optical spectrum in VASP, 4 runs (97 to 102 atoms): 570 to 704 s each on 16 vCPUs (AMD EPYC, Intel Xeon).", "r²SCAN+rVV10 elastic constants in VASP, with no result: 937 s on 16 vCPUs (AMD EPYC)."]}